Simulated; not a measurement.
{"formula": "K3AgNp2Se6", "space_group": "C2/m", "property": "magnetic ordering temperature, exchange couplings and magnons", "method": {"name": "r²SCAN linear response, with a classical Monte Carlo", "program": "The DFT code and UppASD 6.0.2", "known_error": "Our tests had too few crystals with such spins to give its error."}, "notes": ["These values belong to the calculated collinear order, which may well not be the real one, and another order would have others.", "The spins are turned slightly, with all the electrons free to relax, and the energy is mapped on E = −Σ J e·e over pairs of unit vectors, so a positive J favours parallel spins.", "The response is on a k-mesh of 60 points, with 252 empty bands and a smearing of 0.05 eV.", "The Curie–Weiss temperature is much rougher than an ordering temperature, and can have the wrong sign where couplings compete.", "With the same couplings, quantum spins S would have mean-field and Curie–Weiss temperatures (S + 1)/S times as large as these classical ones.", "The remaining notes are on the crystal's structure and ground state.", "A partly filled 5f shell has several states in r²SCAN, and a calculation can end in one that is up to 0.1 eV per atom above the lowest, with another gap and another ranking of the magnetic orders.", "The ground state's moments on neptunium are the spins alone, without the orbital moments that spin–orbit coupling brings. The real moments on neptunium, and their order, may be quite different, or they may vanish.", "r²SCAN puts the filled 5f levels of neptunium too high and the empty ones too low, so the real gap may be much wider than r²SCAN's.", "r²SCAN+rVV10 can choose the wrong magnetic order, or give one to a crystal that really has none."], "caution": "Some of these results are doubtful; see the notes after them.", "structure": {"cell": {"a": 7.246, "b": 12.546, "c": 7.912, "beta": 107.57}, "sites": [["K", "2a", 0, 0, 0], ["K", "4g", 0, 0.3417, 0], ["Ag", "2d", 0, 0.5, 0.5], ["Np", "4h", 0, 0.1675, 0.5], ["Se", "4i", 0.2217, 0, 0.705], ["Se", "8j", 0.2443, 0.3255, 0.7099]], "relaxed_in": "r²SCAN+rVV10", "starting_structure": "a calculated one from the Alexandria database"}, "values": {"neel_temperature_K": null}, "ground_state": {"method": "r²SCAN+rVV10", "program": "dft", "energy_above_hull_meV_per_atom": 40, "magnetic_order": "antiferromagnetic"}, "notes_on_the_results": {"notes": ["Because of the f moments of Np, none of the figures below is given as a value.", "In this calculation it is an insulator. Its spins are Np 3.00 μB, with what they induce around them. Spin–orbit coupling is left out, and the functional describes the f moments of Np badly, so what follows may be far from the truth.", "The chief couplings in meV, each with the first atom's number of such neighbours and how their spins lie: Np–Np +2.90 (2 at 4.17 Å, half opposed), +2.57 (1 at 4.20 Å, opposed), +0.06 (6 at 7.24 Å, 67% opposed).", "All of one atom's couplings add up to: Np −2.31 meV. In such a sum each counts as positive where it favours this order. The model fades them out between 7 and 14 Å, and each sum is of the faded ones, though the chief couplings are given whole. Pairs that the crystal's symmetry relates have different couplings in this order, which no Heisenberg model on a rigid lattice would give. The couplings are therefore averaged, and then add up to: Np −2.46 meV. In the model, parallel spins lie 5.7 meV per spin below this order, with the structure held.", "Cooled in UppASD, the model ends in another collinear order, 5.8 meV per spin below this order. In that state the Np–Np pairs at 4.17 Å that are opposed in this order have a mean cosine of +1.00, and the Np–Np pairs at 4.20 Å that are opposed in this order have a mean cosine of +1.00. That is for the averaged couplings. With those that were calculated, a small turn lowers this order's energy markedly, so a canted state or another order may lie lower.", "In a classical Monte Carlo (UppASD) the cooled state orders at 17 K, against 35 K in mean field. That state isn't the collinear order that was calculated. Couplings from small turns may not hold so far from the calculated order, so they suggest only that turning some spins would lower it. In one direction its order has next to no stiffness, since its layers or chains are hardly coupled or since couplings cancel, and a lone layer or chain of such spins never quite orders. So the Monte Carlo's figure is only an estimate: the temperature at which the order spreads across the finite sample that was simulated, or across one of its layers. Whether and where the real crystal orders would depend on its anisotropy and on quantum fluctuations, which are left out. The Curie–Weiss temperature is +34 K for these classical spins.", "In our tests this response put near neighbours' couplings up to about 4 meV too far in favour of the order that it started from. With couplings as weak as these, that can decide whether the order is stable, and raise its temperature and its magnons' energies and speeds."]}, "run_times": {"this_property": ["r²SCAN single point (24 atoms, 32 k-points, spin-polarised, light settings): 13 min on 16 vCPUs (Intel Xeon).", "r²SCAN single point with exchange couplings (24 atoms, 60 k-points, spin-polarised): 31 min on 32 vCPUs (Intel Xeon).", "UppASD, classical Heisenberg Monte Carlo temperature scan with the model's ground state (4 spins and 120 couplings per cell, supercells of some thousands of spins): 73 s on 16 vCPUs (AMD EPYC).", "Together these used 21 vCPU-hours."]}}